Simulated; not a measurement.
{"formula": "TlV(SO4)2", "space_group": "R-3", "property": "electric field gradients and quadrupole couplings", "method": {"name": "r²SCAN+U (U = 1 eV on V)", "program": "our DFT code", "known_error": "In our tests on 74 crystals, none a known magnet or with a U, 83 quadrupole couplings lay typically 10% from the measured ones, but small ones can be far off, and in four salts with nearly degenerate d orbitals Fe's Mössbauer splittings were mostly 1.6 to 3 times too large."}, "notes": ["The gradients are for atoms at rest. Vzz is the tensor's principal value of largest size. A coupling is the size of eQVzz/h, for the isotope's tabulated quadrupole moment Q (Stone, IAEA, INDC(NDS)-0833, 2021). A site's number counts its element's sites in the structure's order.", "Spin–orbit coupling is left out, which can move the gradients at and beside Tl. In our tests it moved some heavy elements' by next to nothing, and Bi's in Bi₂Se₃ by over half.", "We haven't compared a gradient at Tl with measurement, so the known error doesn't cover it.", "The gradients are those of the magnetic state, whose order, uneven filling of the orbitals or slight distortion can give a site a gradient or an asymmetry that the structure's symmetry forbids. Where it makes a site's atoms differ, the largest is given. An NQR line leaves out the hyperfine field of that order, which would split it.", "The remaining notes are on the crystal's structure and ground state.", "In our tests on oxides, the gap in r²SCAN with a U missed measured ones by 0.5 eV on average, and was about as often too wide as too narrow.", "r²SCAN+U can choose the wrong magnetic order, or give one to a crystal that really has none."], "caution": "The crystal's structure or ground state is in some doubt; see the notes after the results.", "structure": {"cell": {"a": 4.839, "c": 24.773}, "sites": [["Tl", "3a", 0, 0, 0], ["V", "3b", 0, 0, 0.5], ["S", "6c", 0, 0, 0.2345], ["O", "6c", 0, 0, 0.2933], ["O", "18f", 0.0289, 0.3949, 0.881]], "relaxed_in": "r²SCAN+U (U = 1 eV on V)", "starting_structure": "a calculated one from the Alexandria database"}, "values": {"sites": {"Tl": {"Vzz_1e21_V_per_m2": 7.71, "asymmetry": 0.0}, "V": {"Vzz_1e21_V_per_m2": 7.51, "asymmetry": 0.0, "Vzz_axis": "along c", "isotope": "51V", "quadrupole_coupling_size_MHz": 9.45, "highest_NQR_line_MHz": 2.02}, "S": {"Vzz_1e21_V_per_m2": -2.78, "asymmetry": 0.0, "isotope": "33S", "quadrupole_coupling_size_MHz": 4.66, "highest_NQR_line_MHz": 2.33}, "O1": {"Vzz_1e21_V_per_m2": 12.6, "asymmetry": 0.0, "isotope": "17O", "quadrupole_coupling_size_MHz": 7.8, "highest_NQR_line_MHz": 2.34}, "O2": {"Vzz_1e21_V_per_m2": 14.1, "asymmetry": 0.15, "isotope": "17O", "quadrupole_coupling_size_MHz": 8.76, "highest_NQR_line_MHz": 2.61}}}, "ground_state": {"method": "r²SCAN+U", "program": "our DFT code", "energy_above_hull_meV_per_atom": 0, "magnetic_order": "ferromagnetic", "kind_of_order_is_decided_in_this_method": false}, "repeats": [{"of": "a calculation of field gradients", "report": ["Electric field gradients at V, by VASP in r²SCAN+U, for the crystal at rest. Vzz is the tensor's principal value of largest size, in 10²¹ V/m², and η its asymmetry. C_Q is the size of eQVzz/h, for ⁵¹V, which has spin 7/2 and Q = −52 mb. Every atom is held where it was in our DFT code's calculation of the field gradients.", "V: Vzz = +6.88 along c and η = 0, so ⁵¹V has C_Q = 8.65 MHz and its highest NQR line at 1.85 MHz.", "Vzz at other sites: Tl +5.18, S −3.08, O1 +12.9, O2 +14.4.", "Spin–orbit coupling is left out, which can move the gradients at and beside Tl.", "VASP can't search for the lowest filling of the d orbitals, so it was started from the one that our DFT code found, and kept that.", "In our tests in r²SCAN, gradients of over 10²¹ V/m² differed between the two codes by 2.5% in the median, and by 14% or more at one site in ten.", "The number of sites follows from the structure, which the repeat holds, so it isn't checked."], "run_times": {"this_calculation": ["Our DFT code, r²SCAN+U single point, 4 runs (12 atoms, spin-polarised): from 10 s (32 k-points, light settings) to 18 s (64 k-points) on 4 vCPUs (Intel Xeon), summing to 52 s.", "Our DFT code, r²SCAN+U single point (12 atoms, 256 k-points, spin-polarised): 12 s on 16 vCPUs (Intel Xeon).", "Our DFT code, r²SCAN+U search for the lowest filling of the orbitals, 2 runs (12 atoms, 25 k-points, spin-polarised, light settings): 12 to 33 s each on 4 vCPUs (Intel Xeon)."]}}], "notes_on_the_results": {"notes": ["By Löwdin's projections, V's d orbitals hold 3.14 electrons, and dxy + dx²−y² − (dxz + dyz)/2 − dz² is +0.52, with z along the axis of Vzz. These counts move charge from anions to cations, so they compare only between sites with like neighbours, and to about 0.03 electron. A positive imbalance makes Vzz more positive, but uneven p orbitals, which aren't counted, often outweigh it.", "The remaining notes are on the crystal's structure and ground state.", "The magnetic order is undecided, since the lowest states are too close to rank with confidence.", "The electrons with a U may settle in several states, and this is the lowest that a search found in this cell."]}, "run_times": {"this_property": ["Our DFT code, r²SCAN+U single point with electric field gradients (12 atoms, 256 k-points, spin-polarised): 7 s on 16 vCPUs (AMD EPYC).", "Our DFT code, r²SCAN+U single point (12 atoms, 256 k-points, spin-polarised): 10 s on 16 vCPUs (AMD EPYC).", "Together these used 4.5 vCPU-minutes."]}}